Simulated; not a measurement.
{"material": "amorphous Zr₀.₇Ti₀.₃O₂ on 4H-SiC", "family": "amorphous insulators on GaN and silicon carbide", "design": {"channel": "4H-SiC", "host": "Zr", "guest": "Ti", "share": 0.3, "nitrogen": 0}, "what": "one periodic stack of amorphous Zr₀.₇Ti₀.₃O₂ and 4H-SiC(0001), with two interfaces", "formula": "Ti9Zr21C120H24O72Si120", "method": "Quenched from the melt with the learned potential PET-MAD, and partly relaxed in r²SCAN with the channel's inner planes held. The barriers use this stack's line-up, HSE06 edges for the channel, and dielectric-dependent PBE0 edges for the vibrating glass. The channel is two mirrored halves, whose backs are capped with hydrogen and face each other across a gap.", "check_against_measurements": {"summary": "Barriers for holes were compared with 18 photoemission values from three groups, mostly of simple oxides on GaN. A change of insulator within one group's values was 0.63 eV off, against 1.03 eV for predicting no change, but among the metal oxides alone it was hardly better than predicting no change. Barriers for electrons failed the same check (1.6 eV off, no better than no change), and oxynitrides, the interface's own dipole and the other properties are unchecked.", "properties": {"barrier for holes": {"bar": "missed, with an error in a change of 0.63 eV, where 0.5 was allowed and predicting no change gives 1.03", "least_change_taken_as_resolved": "0.65 eV"}}, "failed": {"barrier for electrons": "an error in a change of 1.63 eV, against a bar of 0.50 and 1.60 for predicting no change"}}, "known_limit": "Against 12 measured cases on GaN and SiC, ten of this method's conduction edges were within about 0.8 eV, as often high as low. MgO's was about 3 eV too low, and that of an oxide of Al and Ti 1.5 eV too high. So a change in the barrier for electrons between insulators was no better than predicting none.", "caveats": ["By our own rule, a cell is partly crystallised if its cations' strongest Bragg peak is over half a perfect crystal's. Glassy ones have 0.15 to 0.4 of it, and some lie between.", "The hybrid's gaps of these glasses can miss those of real films by about 2 eV either way. Silica's is 9.9 eV against a measured 8.9 (Afanas'ev and Stesmans, 2000), and MgO's barriers on GaN are 2.3 eV for holes and 0.1 for electrons, against a measured 1.2 and 2.8 (Supardan and colleagues, 2019)."], "quench_ps": 13.8, "partly_crystallised": false, "strongest_bragg_peak_of_the_cations": 0.304, "barriers_ev": {"electrons": -0.061, "holes": 1.898}, "r2scan_gap_at_one_k_point_ev": 2.122, "largest_force_left_ev_angstrom": 0.075, "structure_from_learned_potential": {"lattice_angstrom": [[9.228, 5.328, 0.0], [-9.228, 5.328, 0.0], [0.0, 0.0, 43.296]], "sites_fractional": [["Si", 0.9939, 0.4988, 0.6326], ["Si", 0.1637, 0.8324, 0.6336], ["Si", 0.0008, 0.0053, 0.6319], ["Si", 0.1651, 0.3344, 0.6339], ["Si", 0.3304, 0.6693, 0.6327], ["Si", 0.3266, 0.166, 0.6317], ["Si", 0.5003, 0.5053, 0.6341], ["Si", 0.6638, 0.8353, 0.6326], ["Si", 0.493, 0.0008, 0.6335], ["Si", 0.661, 0.3366, 0.634], ["Si", 0.8325, 0.6709, 0.6325], ["Si", 0.8282, 0.1709, 0.6348], ["C", 0.1625, 0.6659, 0.6188], ["C", 0.328, 0.9993, 0.6181], ["C", 0.1645, 0.1707, 0.6173], ["C", 0.3324, 0.5024, 0.6195], ["C", 0.4968, 0.8356, 0.6185], ["C", 0.4963, 0.3361, 0.6193], ["C", 0.665, 0.6688, 0.6183], ["C", 0.8311, 0.0042, 0.6196], ["C", 0.6618, 0.1691, 0.6195], ["C", 0.829, 0.5007, 0.6187], ["C", 0.0, 0.8364, 0.6182], ["C", 0.9975, 0.3338, 0.6193], ["Si", 0.1659, 0.6666, 0.5749], ["Si", 0.3321, 0.9995, 0.5748], ["Si", 0.1663, 0.1674, 0.5744], ["Si", 0.3333, 0.5003, 0.5753], ["Si", 0.4994, 0.8338, 0.5749], ["Si", 0.4997, 0.3341, 0.5752], ["Si", 0.6662, 0.6668, 0.5748], ["Si", 0.8329, 0.0011, 0.5753], ["Si", 0.6658, 0.1671, 0.5754], ["Si", 0.8324, 0.4998, 0.5749], ["Si", 0.0004, 0.834, 0.5748], ["Si", 0.9995, 0.333, 0.5753], ["C", 0.1667, 0.5, 0.5604], ["C", 0.3333, 0.8333, 0.5604], ["C", 0.1667, 1.0, 0.5604], ["C", 0.3333, 0.3333, 0.5604], ["C", 0.5, 0.6667, 0.5604], ["C", 0.5, 0.1667, 0.5604], ["C", 0.6667, 0.5, 0.5604], ["C", 0.8333, 0.8333, 0.5604], ["C", 0.6667, 1.0, 0.5604], ["C", 0.8333, 0.3333, 0.5604], ["C", 0.0, 0.6667, 0.5604], ["C", 0.0, 0.1667, 0.5604], ["Si", 0.1667, 0.5, 0.5166], ["Si", 0.3333, 0.8333, 0.5166], ["Si", 0.1667, 1.0, 0.5166], ["Si", 0.3333, 0.3333, 0.5166], ["Si", 0.5, 0.6667, 0.5166], ["Si", 0.5, 0.1667, 0.5166], ["Si", 0.6667, 0.5, 0.5166], ["Si", 0.8333, 0.8333, 0.5166], ["Si", 0.6667, 1.0, 0.5166], ["Si", 0.8333, 0.3333, 0.5166], ["Si", 0.0, 0.6667, 0.5166], ["Si", 0.0, 0.1667, 0.5166], ["C", 0.1667, 0.6667, 0.5021], ["C", 0.3333, 0.0, 0.5021], ["C", 0.1667, 0.1667, 0.5021], ["C", 0.3333, 0.5, 0.5021], ["C", 0.5, 0.8333, 0.5021], ["C", 0.5, 0.3333, 0.5021], ["C", 0.6667, 0.6667, 0.5021], ["C", 0.8333, 0.0, 0.5021], ["C", 0.6667, 0.1667, 0.5021], ["C", 0.8333, 0.5, 0.5021], ["C", 0.0, 0.8333, 0.5021], ["C", 0.0, 0.3333, 0.5021], ["Si", 0.1667, 0.6667, 0.4585], ["Si", 0.3333, 0.0, 0.4585], ["Si", 0.1667, 0.1667, 0.4585], ["Si", 0.3333, 0.5, 0.4585], ["Si", 0.5, 0.8333, 0.4585], ["Si", 0.5, 0.3333, 0.4585], ["Si", 0.6667, 0.6667, 0.4585], ["Si", 0.8333, 0.0, 0.4585], ["Si", 0.6667, 0.1667, 0.4585], ["Si", 0.8333, 0.5, 0.4585], ["Si", 0.0, 0.8333, 0.4585], ["Si", 0.0, 0.3333, 0.4585], ["C", 1.0, 0.5, 0.4441], ["C", 0.1667, 0.8333, 0.4441], ["C", 0.0, 0.0, 0.4441], ["C", 0.1667, 0.3333, 0.4441], ["C", 0.3333, 0.6667, 0.4441], ["C", 0.3333, 0.1667, 0.4441], ["C", 0.5, 0.5, 0.4441], ["C", 0.6667, 0.8333, 0.4441], ["C", 0.5, 1.0, 0.4441], ["C", 0.6667, 0.3333, 0.4441], ["C", 0.8333, 0.6667, 0.4441], ["C", 0.8333, 0.1667, 0.4441], ["Si", 1.0, 0.5, 0.4003], ["Si", 0.1667, 0.8333, 0.4003], ["Si", 0.0, 0.0, 0.4003], ["Si", 0.1667, 0.3333, 0.4003], ["Si", 0.3333, 0.6667, 0.4003], ["Si", 0.3333, 0.1667, 0.4003], ["Si", 0.5, 0.5, 0.4003], ["Si", 0.6667, 0.8333, 0.4003], ["Si", 0.5, 1.0, 0.4003], ["Si", 0.6667, 0.3333, 0.4003], ["Si", 0.8333, 0.6667, 0.4003], ["Si", 0.8333, 0.1667, 0.4003], ["C", 0.1667, 0.6667, 0.3858], ["C", 0.3333, 0.0, 0.3858], ["C", 0.1667, 0.1667, 0.3858], ["C", 0.3333, 0.5, 0.3858], ["C", 0.5, 0.8333, 0.3858], ["C", 0.5, 0.3333, 0.3858], ["C", 0.6667, 0.6667, 0.3858], ["C", 0.8333, 0.0, 0.3858], ["C", 0.6667, 0.1667, 0.3858], ["C", 0.8333, 0.5, 0.3858], ["C", 0.0, 0.8333, 0.3858], ["C", 0.0, 0.3333, 0.3858], ["H", 0.1667, 0.6667, 0.3611], ["H", 0.3333, 0.0, 0.3611], ["H", 0.1667, 0.1667, 0.3611], ["H", 0.3333, 0.5, 0.3611], ["H", 0.5, 0.8333, 0.3611], ["H", 0.5, 0.3333, 0.3611], ["H", 0.6667, 0.6667, 0.3611], ["H", 0.8333, 0.0, 0.3611], ["H", 0.6667, 0.1667, 0.3611], ["H", 0.8333, 0.5, 0.3611], ["H", 0.0, 0.8333, 0.3611], ["H", 0.0, 0.3333, 0.3611], ["Si", 0.0029, 0.505, 0.9991], ["Si", 0.172, 0.8375, 0.9993], ["Si", 0.0029, 0.002, 0.0003], ["Si", 0.1707, 0.336, 0.9987], ["Si", 0.3364, 0.6697, 0.9999], ["Si", 0.3353, 0.1686, 0.0], ["Si", 0.5028, 0.5035, 0.9992], ["Si", 0.6693, 0.8343, 0.0004], ["Si", 0.502, 0.0037, 0.0003], ["Si", 0.6702, 0.3386, 0.9992], ["Si", 0.837, 0.6696, 0.0005], ["Si", 0.8358, 0.169, 0.9998], ["C", 0.1702, 0.67, 0.0143], ["C", 0.3361, 0.0028, 0.0148], ["C", 0.1685, 0.1691, 0.0142], ["C", 0.3363, 0.5029, 0.014], ["C", 0.5028, 0.8365, 0.0143], ["C", 0.5023, 0.3368, 0.0137], ["C", 0.6688, 0.6681, 0.0147], ["C", 0.8354, 0.0019, 0.0142], ["C", 0.6692, 0.1704, 0.0138], ["C", 0.8359, 0.5025, 0.0145], ["C", 0.0042, 0.836, 0.0142], ["C", 0.0029, 0.3362, 0.0133], ["Si", 0.1673, 0.6673, 0.0579], ["Si", 0.3336, 0.0002, 0.0582], ["Si", 0.1669, 0.1672, 0.0579], ["Si", 0.3338, 0.5004, 0.0578], ["Si", 0.5002, 0.8337, 0.0581], ["Si", 0.5005, 0.3342, 0.0577], ["Si", 0.6667, 0.6666, 0.0582], ["Si", 0.8337, 0.0003, 0.0581], ["Si", 0.6671, 0.1675, 0.0579], ["Si", 0.8337, 0.5003, 0.058], ["Si", 0.001, 0.8337, 0.058], ["Si", 0.0006, 0.334, 0.0575], ["C", 0.1667, 0.5, 0.0726], ["C", 0.3333, 0.8333, 0.0726], ["C", 0.1667, 1.0, 0.0726], ["C", 0.3333, 0.3333, 0.0726], ["C", 0.5, 0.6667, 0.0726], ["C", 0.5, 0.1667, 0.0726], ["C", 0.6667, 0.5, 0.0726], ["C", 0.8333, 0.8333, 0.0726], ["C", 0.6667, 1.0, 0.0726], ["C", 0.8333, 0.3333, 0.0726], ["C", 0.0, 0.6667, 0.0726], ["C", 0.0, 0.1667, 0.0726], ["Si", 0.1667, 0.5, 0.1163], ["Si", 0.3333, 0.8333, 0.1163], ["Si", 0.1667, 1.0, 0.1163], ["Si", 0.3333, 0.3333, 0.1163], ["Si", 0.5, 0.6667, 0.1163], ["Si", 0.5, 0.1667, 0.1163], ["Si", 0.6667, 0.5, 0.1163], ["Si", 0.8333, 0.8333, 0.1163], ["Si", 0.6667, 1.0, 0.1163], ["Si", 0.8333, 0.3333, 0.1163], ["Si", 0.0, 0.6667, 0.1163], ["Si", 0.0, 0.1667, 0.1163], ["C", 0.1667, 0.6667, 0.1309], ["C", 0.3333, 0.0, 0.1309], ["C", 0.1667, 0.1667, 0.1309], ["C", 0.3333, 0.5, 0.1309], ["C", 0.5, 0.8333, 0.1309], ["C", 0.5, 0.3333, 0.1309], ["C", 0.6667, 0.6667, 0.1309], ["C", 0.8333, 0.0, 0.1309], ["C", 0.6667, 0.1667, 0.1309], ["C", 0.8333, 0.5, 0.1309], ["C", 0.0, 0.8333, 0.1309], ["C", 0.0, 0.3333, 0.1309], ["Si", 0.1667, 0.6667, 0.1745], ["Si", 0.3333, 0.0, 0.1745], ["Si", 0.1667, 0.1667, 0.1745], ["Si", 0.3333, 0.5, 0.1745], ["Si", 0.5, 0.8333, 0.1745], ["Si", 0.5, 0.3333, 0.1745], ["Si", 0.6667, 0.6667, 0.1745], ["Si", 0.8333, 0.0, 0.1745], ["Si", 0.6667, 0.1667, 0.1745], ["Si", 0.8333, 0.5, 0.1745], ["Si", 0.0, 0.8333, 0.1745], ["Si", 0.0, 0.3333, 0.1745], ["C", 1.0, 0.5, 0.1889], ["C", 0.1667, 0.8333, 0.1889], ["C", 0.0, 0.0, 0.1889], ["C", 0.1667, 0.3333, 0.1889], ["C", 0.3333, 0.6667, 0.1889], ["C", 0.3333, 0.1667, 0.1889], ["C", 0.5, 0.5, 0.1889], ["C", 0.6667, 0.8333, 0.1889], ["C", 0.5, 1.0, 0.1889], ["C", 0.6667, 0.3333, 0.1889], ["C", 0.8333, 0.6667, 0.1889], ["C", 0.8333, 0.1667, 0.1889], ["Si", 1.0, 0.5, 0.2326], ["Si", 0.1667, 0.8333, 0.2326], ["Si", 0.0, 0.0, 0.2326], ["Si", 0.1667, 0.3333, 0.2326], ["Si", 0.3333, 0.6667, 0.2326], ["Si", 0.3333, 0.1667, 0.2326], ["Si", 0.5, 0.5, 0.2326], ["Si", 0.6667, 0.8333, 0.2326], ["Si", 0.5, 1.0, 0.2326], ["Si", 0.6667, 0.3333, 0.2326], ["Si", 0.8333, 0.6667, 0.2326], ["Si", 0.8333, 0.1667, 0.2326], ["C", 0.1667, 0.6667, 0.2472], ["C", 0.3333, 0.0, 0.2472], ["C", 0.1667, 0.1667, 0.2472], ["C", 0.3333, 0.5, 0.2472], ["C", 0.5, 0.8333, 0.2472], ["C", 0.5, 0.3333, 0.2472], ["C", 0.6667, 0.6667, 0.2472], ["C", 0.8333, 0.0, 0.2472], ["C", 0.6667, 0.1667, 0.2472], ["C", 0.8333, 0.5, 0.2472], ["C", 0.0, 0.8333, 0.2472], ["C", 0.0, 0.3333, 0.2472], ["H", 0.1667, 0.6667, 0.2719], ["H", 0.3333, 0.0, 0.2719], ["H", 0.1667, 0.1667, 0.2719], ["H", 0.3333, 0.5, 0.2719], ["H", 0.5, 0.8333, 0.2719], ["H", 0.5, 0.3333, 0.2719], ["H", 0.6667, 0.6667, 0.2719], ["H", 0.8333, 0.0, 0.2719], ["H", 0.6667, 0.1667, 0.2719], ["H", 0.8333, 0.5, 0.2719], ["H", 0.0, 0.8333, 0.2719], ["H", 0.0, 0.3333, 0.2719], ["O", 0.0541, 0.6728, 0.7824], ["O", 0.2114, 0.2166, 0.8259], ["Ti", 0.5496, 0.7575, 0.8131], ["Zr", 0.7914, 0.3117, 0.7039], ["O", 0.5306, 0.043, 0.7909], ["Zr", 0.0558, 0.0238, 0.8131], ["O", 0.1861, 0.3419, 0.9614], ["O", 0.9841, 0.1385, 0.9051], ["O", 0.197, 0.7515, 0.8328], ["O", 0.1436, 0.4731, 0.7823], ["O", 0.1938, 0.3275, 0.7444], ["O", 0.9843, 0.4087, 0.7278], ["O", 0.9621, 0.0787, 0.7242], ["O", 0.8191, 0.1911, 0.6724], ["Zr", 0.3804, 0.0622, 0.7037], ["O", 0.0084, 0.5222, 0.962], ["O", 0.6499, 0.8259, 0.6699], ["O", 0.2563, 0.0098, 0.8013], ["O", 0.6118, 0.8766, 0.7313], ["O", 0.6855, 0.999, 0.9054], ["Zr", 0.7549, 0.1136, 0.81], ["Ti", 0.844, 0.172, 0.9205], ["O", 0.3448, 0.8501, 0.9133], ["Zr", 0.3369, 0.5284, 0.7645], ["Zr", 0.5131, 0.8462, 0.9327], ["O", 0.6901, 0.5146, 0.9014], ["O", 0.3389, 0.3796, 0.8903], ["O", 0.0604, 0.7122, 0.8937], ["Ti", 0.1555, 0.8484, 0.8642], ["O", 0.5123, 0.3492, 0.8384], ["Zr", 0.6887, 0.6582, 0.9319], ["O", 0.3363, 0.1606, 0.9627], ["O", 0.4375, 0.544, 0.8077], ["O", 0.6758, 0.3486, 0.9614], ["O", 0.6583, 0.3492, 0.6726], ["Zr", 0.8745, 0.6634, 0.7611], ["Zr", 0.7069, 0.5331, 0.8384], ["O", 0.9441, 0.8753, 0.778], ["O", 0.6632, 0.826, 0.9623], ["O", 0.3425, 0.6746, 0.9613], ["Zr", 0.5035, 0.7063, 0.7013], ["O", 0.8818, 0.521, 0.8437], ["Ti", 0.0076, 0.9935, 0.9213], ["Ti", 0.8403, 0.9576, 0.7528], ["O", 0.1577, 0.8178, 0.6723], ["O", 0.8179, 0.7848, 0.7298], ["Zr", 0.1351, 0.6204, 0.7027], ["O", 0.8315, 0.3227, 0.9068], ["Zr", 0.1713, 0.1979, 0.7058], ["O", 0.6944, 0.8949, 0.7893], ["O", 0.0196, 0.8861, 0.8478], ["O", 0.5221, 0.1984, 0.9088], ["Zr", 0.3216, 0.4724, 0.9277], ["Zr", 0.3145, 0.4015, 0.8457], ["Zr", 0.4623, 0.1402, 0.8304], ["O", 0.872, 0.045, 0.8397], ["Zr", 0.9811, 0.8442, 0.6981], ["O", 0.4146, 0.2748, 0.7188], ["Ti", 0.5722, 0.0114, 0.7497], ["O", 0.8358, 0.838, 0.9057], ["O", 0.1847, 0.8434, 0.9614], ["O", 0.3944, 0.7411, 0.7872], ["O", 0.3129, 0.157, 0.6691], ["O", 0.1693, 0.3272, 0.6717], ["O", 0.1675, 0.4623, 0.845], ["O", 0.4988, 0.0002, 0.962], ["O", 0.4715, 0.9979, 0.6707], ["O", 0.7357, 0.4722, 0.7278], ["Ti", 0.0024, 0.3001, 0.7634], ["O", 0.3634, 0.9226, 0.7406], ["O", 0.1944, 0.5322, 0.9102], ["O", 0.0008, 0.0001, 0.9624], ["O", 0.9003, 0.3239, 0.7992], ["O", 0.9703, 0.1243, 0.7836], ["O", 0.5074, 0.5137, 0.9606], ["O", 0.5116, 0.559, 0.7321], ["O", 0.1657, 0.9985, 0.9067], ["O", 0.9842, 0.4933, 0.671], ["O", 0.1741, 0.0117, 0.7183], ["O", 0.6604, 0.1805, 0.84], ["Zr", 0.0496, 0.5268, 0.8224], ["Zr", 0.2628, 0.8373, 0.7856], ["O", 0.8335, 0.1645, 0.9618], ["O", 0.8419, 0.6849, 0.6698], ["O", 0.6757, 0.7104, 0.8441], ["Zr", 0.7427, 0.8971, 0.869], ["Ti", 0.5696, 0.4436, 0.7085], ["Ti", 0.6848, 0.3538, 0.9194], ["O", 0.5219, 0.6811, 0.911], ["O", 0.3046, 0.6341, 0.7281], ["O", 0.3407, 0.0154, 0.863], ["O", 0.7327, 0.5614, 0.7938], ["Zr", 0.1422, 0.6644, 0.9297], ["O", 0.0154, 0.0133, 0.6696], ["O", 0.8312, 0.6727, 0.9629], ["O", 0.5105, 0.5209, 0.6728], ["Zr", 0.3493, 0.0387, 0.9294], ["O", 0.3255, 0.6705, 0.6712], ["O", 0.0279, 0.7036, 0.7237], ["O", 0.5926, 0.1561, 0.7222], ["O", 0.7784, 0.1368, 0.7562], ["O", 0.5677, 0.8774, 0.8439]]}, "structure_after_r2scan": {"lattice_angstrom": [[9.228, 5.328, 0.0], [-9.228, 5.328, 0.0], [0.0, 0.0, 43.296]], "sites_fractional": [["Si", 0.9971, 0.4975, 0.6339], ["Si", 0.1664, 0.8328, 0.633], ["Si", 0.0002, 0.0012, 0.632], ["Si", 0.1651, 0.3305, 0.634], ["Si", 0.3329, 0.6686, 0.6319], ["Si", 0.3263, 0.1628, 0.6316], ["Si", 0.5007, 0.5013, 0.6336], ["Si", 0.6628, 0.8312, 0.6331], ["Si", 0.4951, 0.9996, 0.6325], ["Si", 0.6608, 0.3334, 0.6337], ["Si", 0.8337, 0.669, 0.6328], ["Si", 0.8287, 0.1678, 0.6341], ["C", 0.1637, 0.6648, 0.6189], ["C", 0.3297, 0.9984, 0.6176], ["C", 0.164, 0.1671, 0.6173], ["C", 0.3326, 0.5, 0.6196], ["C", 0.4986, 0.8345, 0.6181], ["C", 0.4958, 0.3328, 0.6191], ["C", 0.6659, 0.6662, 0.6184], ["C", 0.8306, 0.0004, 0.6198], ["C", 0.6632, 0.1676, 0.619], ["C", 0.831, 0.4989, 0.6196], ["C", 0.0007, 0.8341, 0.6182], ["C", 0.9986, 0.3325, 0.6196], ["Si", 0.1658, 0.6662, 0.5749], ["Si", 0.3323, 0.9993, 0.5745], ["Si", 0.1661, 0.1668, 0.5744], ["Si", 0.3333, 0.4997, 0.5752], ["Si", 0.4999, 0.8337, 0.5747], ["Si", 0.4994, 0.3334, 0.5751], ["Si", 0.6664, 0.6664, 0.5749], ["Si", 0.8326, 0.0002, 0.5754], ["Si", 0.666, 0.1669, 0.5752], ["Si", 0.8329, 0.4995, 0.5753], ["Si", 0.0006, 0.8336, 0.5748], ["Si", 0.9998, 0.3331, 0.5754], ["C", 0.1667, 0.5, 0.5604], ["C", 0.3333, 0.8333, 0.5604], ["C", 0.1667, 1.0, 0.5604], ["C", 0.3333, 0.3333, 0.5604], ["C", 0.5, 0.6667, 0.5604], ["C", 0.5, 0.1667, 0.5604], ["C", 0.6667, 0.5, 0.5604], ["C", 0.8333, 0.8333, 0.5604], ["C", 0.6667, 1.0, 0.5604], ["C", 0.8333, 0.3333, 0.5604], ["C", 0.0, 0.6667, 0.5604], ["C", 0.0, 0.1667, 0.5604], ["Si", 0.1667, 0.5, 0.5166], ["Si", 0.3333, 0.8333, 0.5166], ["Si", 0.1667, 1.0, 0.5166], ["Si", 0.3333, 0.3333, 0.5166], ["Si", 0.5, 0.6667, 0.5166], ["Si", 0.5, 0.1667, 0.5166], ["Si", 0.6667, 0.5, 0.5166], ["Si", 0.8333, 0.8333, 0.5166], ["Si", 0.6667, 1.0, 0.5166], ["Si", 0.8333, 0.3333, 0.5166], ["Si", 0.0, 0.6667, 0.5166], ["Si", 0.0, 0.1667, 0.5166], ["C", 0.1667, 0.6667, 0.5021], ["C", 0.3333, 0.0, 0.5021], ["C", 0.1667, 0.1667, 0.5021], ["C", 0.3333, 0.5, 0.5021], ["C", 0.5, 0.8333, 0.5021], ["C", 0.5, 0.3333, 0.5021], ["C", 0.6667, 0.6667, 0.5021], ["C", 0.8333, 0.0, 0.5021], ["C", 0.6667, 0.1667, 0.5021], ["C", 0.8333, 0.5, 0.5021], ["C", 0.0, 0.8333, 0.5021], ["C", 0.0, 0.3333, 0.5021], ["Si", 0.1667, 0.6667, 0.4585], ["Si", 0.3333, 0.0, 0.4585], ["Si", 0.1667, 0.1667, 0.4585], ["Si", 0.3333, 0.5, 0.4585], ["Si", 0.5, 0.8333, 0.4585], ["Si", 0.5, 0.3333, 0.4585], ["Si", 0.6667, 0.6667, 0.4585], ["Si", 0.8333, 0.0, 0.4585], ["Si", 0.6667, 0.1667, 0.4585], ["Si", 0.8333, 0.5, 0.4585], ["Si", 0.0, 0.8333, 0.4585], ["Si", 0.0, 0.3333, 0.4585], ["C", 1.0, 0.5, 0.4441], ["C", 0.1667, 0.8333, 0.4441], ["C", 0.0, 0.0, 0.4441], ["C", 0.1667, 0.3333, 0.4441], ["C", 0.3333, 0.6667, 0.4441], ["C", 0.3333, 0.1667, 0.4441], ["C", 0.5, 0.5, 0.4441], ["C", 0.6667, 0.8333, 0.4441], ["C", 0.5, 1.0, 0.4441], ["C", 0.6667, 0.3333, 0.4441], ["C", 0.8333, 0.6667, 0.4441], ["C", 0.8333, 0.1667, 0.4441], ["Si", 1.0, 0.5, 0.4003], ["Si", 0.1667, 0.8333, 0.4003], ["Si", 0.0, 0.0, 0.4003], ["Si", 0.1667, 0.3333, 0.4003], ["Si", 0.3333, 0.6667, 0.4003], ["Si", 0.3333, 0.1667, 0.4003], ["Si", 0.5, 0.5, 0.4003], ["Si", 0.6667, 0.8333, 0.4003], ["Si", 0.5, 1.0, 0.4003], ["Si", 0.6667, 0.3333, 0.4003], ["Si", 0.8333, 0.6667, 0.4003], ["Si", 0.8333, 0.1667, 0.4003], ["C", 0.1667, 0.6667, 0.3858], ["C", 0.3333, 0.0, 0.3858], ["C", 0.1667, 0.1667, 0.3858], ["C", 0.3333, 0.5, 0.3858], ["C", 0.5, 0.8333, 0.3858], ["C", 0.5, 0.3333, 0.3858], ["C", 0.6667, 0.6667, 0.3858], ["C", 0.8333, 0.0, 0.3858], ["C", 0.6667, 0.1667, 0.3858], ["C", 0.8333, 0.5, 0.3858], ["C", 0.0, 0.8333, 0.3858], ["C", 0.0, 0.3333, 0.3858], ["H", 0.1667, 0.6667, 0.3611], ["H", 0.3333, 0.0, 0.3611], ["H", 0.1667, 0.1667, 0.3611], ["H", 0.3333, 0.5, 0.3611], ["H", 0.5, 0.8333, 0.3611], ["H", 0.5, 0.3333, 0.3611], ["H", 0.6667, 0.6667, 0.3611], ["H", 0.8333, 0.0, 0.3611], ["H", 0.6667, 0.1667, 0.3611], ["H", 0.8333, 0.5, 0.3611], ["H", 0.0, 0.8333, 0.3611], ["H", 0.0, 0.3333, 0.3611], ["Si", 0.0016, 0.5009, 0.9995], ["Si", 0.1707, 0.8342, 0.9996], ["Si", 0.0018, 0.9993, 0.0004], ["Si", 0.17, 0.333, 0.9988], ["Si", 0.3351, 0.6659, 0.0001], ["Si", 0.3346, 0.1653, 1.0], ["Si", 0.5018, 0.5004, 0.9995], ["Si", 0.6689, 0.8313, 0.0006], ["Si", 0.5014, 0.0009, 0.0004], ["Si", 0.6689, 0.3351, 0.9995], ["Si", 0.8365, 0.6669, 0.0009], ["Si", 0.8345, 0.1657, 0.9997], ["C", 0.1691, 0.6669, 0.0143], ["C", 0.3353, 0.0, 0.0149], ["C", 0.1681, 0.1665, 0.0141], ["C", 0.3355, 0.5, 0.0141], ["C", 0.5021, 0.8335, 0.0143], ["C", 0.5014, 0.3339, 0.0137], ["C", 0.6682, 0.6654, 0.0148], ["C", 0.8346, 0.9995, 0.0143], ["C", 0.6686, 0.1678, 0.0138], ["C", 0.8351, 0.4997, 0.0145], ["C", 0.0034, 0.8336, 0.0143], ["C", 0.0019, 0.3329, 0.0132], ["Si", 0.1671, 0.6668, 0.0579], ["Si", 0.3334, 0.9997, 0.0582], ["Si", 0.1668, 0.1666, 0.0578], ["Si", 0.3337, 0.4999, 0.0579], ["Si", 0.5, 0.8332, 0.0581], ["Si", 0.5002, 0.3336, 0.0577], ["Si", 0.6665, 0.6661, 0.0582], ["Si", 0.8335, 0.9999, 0.058], ["Si", 0.667, 0.167, 0.0579], ["Si", 0.8335, 0.4997, 0.058], ["Si", 0.0009, 0.8334, 0.058], ["Si", 0.0003, 0.3332, 0.0575], ["C", 0.1667, 0.5, 0.0726], ["C", 0.3333, 0.8333, 0.0726], ["C", 0.1667, 1.0, 0.0726], ["C", 0.3333, 0.3333, 0.0726], ["C", 0.5, 0.6667, 0.0726], ["C", 0.5, 0.1667, 0.0726], ["C", 0.6667, 0.5, 0.0726], ["C", 0.8333, 0.8333, 0.0726], ["C", 0.6667, 1.0, 0.0726], ["C", 0.8333, 0.3333, 0.0726], ["C", 0.0, 0.6667, 0.0726], ["C", 0.0, 0.1667, 0.0726], ["Si", 0.1667, 0.5, 0.1163], ["Si", 0.3333, 0.8333, 0.1163], ["Si", 0.1667, 1.0, 0.1163], ["Si", 0.3333, 0.3333, 0.1163], ["Si", 0.5, 0.6667, 0.1163], ["Si", 0.5, 0.1667, 0.1163], ["Si", 0.6667, 0.5, 0.1163], ["Si", 0.8333, 0.8333, 0.1163], ["Si", 0.6667, 1.0, 0.1163], ["Si", 0.8333, 0.3333, 0.1163], ["Si", 0.0, 0.6667, 0.1163], ["Si", 0.0, 0.1667, 0.1163], ["C", 0.1667, 0.6667, 0.1309], ["C", 0.3333, 0.0, 0.1309], ["C", 0.1667, 0.1667, 0.1309], ["C", 0.3333, 0.5, 0.1309], ["C", 0.5, 0.8333, 0.1309], ["C", 0.5, 0.3333, 0.1309], ["C", 0.6667, 0.6667, 0.1309], ["C", 0.8333, 0.0, 0.1309], ["C", 0.6667, 0.1667, 0.1309], ["C", 0.8333, 0.5, 0.1309], ["C", 0.0, 0.8333, 0.1309], ["C", 0.0, 0.3333, 0.1309], ["Si", 0.1667, 0.6667, 0.1745], ["Si", 0.3333, 0.0, 0.1745], ["Si", 0.1667, 0.1667, 0.1745], ["Si", 0.3333, 0.5, 0.1745], ["Si", 0.5, 0.8333, 0.1745], ["Si", 0.5, 0.3333, 0.1745], ["Si", 0.6667, 0.6667, 0.1745], ["Si", 0.8333, 0.0, 0.1745], ["Si", 0.6667, 0.1667, 0.1745], ["Si", 0.8333, 0.5, 0.1745], ["Si", 0.0, 0.8333, 0.1745], ["Si", 0.0, 0.3333, 0.1745], ["C", 1.0, 0.5, 0.1889], ["C", 0.1667, 0.8333, 0.1889], ["C", 0.0, 0.0, 0.1889], ["C", 0.1667, 0.3333, 0.1889], ["C", 0.3333, 0.6667, 0.1889], ["C", 0.3333, 0.1667, 0.1889], ["C", 0.5, 0.5, 0.1889], ["C", 0.6667, 0.8333, 0.1889], ["C", 0.5, 1.0, 0.1889], ["C", 0.6667, 0.3333, 0.1889], ["C", 0.8333, 0.6667, 0.1889], ["C", 0.8333, 0.1667, 0.1889], ["Si", 1.0, 0.5, 0.2326], ["Si", 0.1667, 0.8333, 0.2326], ["Si", 0.0, 0.0, 0.2326], ["Si", 0.1667, 0.3333, 0.2326], ["Si", 0.3333, 0.6667, 0.2326], ["Si", 0.3333, 0.1667, 0.2326], ["Si", 0.5, 0.5, 0.2326], ["Si", 0.6667, 0.8333, 0.2326], ["Si", 0.5, 1.0, 0.2326], ["Si", 0.6667, 0.3333, 0.2326], ["Si", 0.8333, 0.6667, 0.2326], ["Si", 0.8333, 0.1667, 0.2326], ["C", 0.1667, 0.6667, 0.2472], ["C", 0.3333, 0.0, 0.2472], ["C", 0.1667, 0.1667, 0.2472], ["C", 0.3333, 0.5, 0.2472], ["C", 0.5, 0.8333, 0.2472], ["C", 0.5, 0.3333, 0.2472], ["C", 0.6667, 0.6667, 0.2472], ["C", 0.8333, 0.0, 0.2472], ["C", 0.6667, 0.1667, 0.2472], ["C", 0.8333, 0.5, 0.2472], ["C", 0.0, 0.8333, 0.2472], ["C", 0.0, 0.3333, 0.2472], ["H", 0.1667, 0.6667, 0.2719], ["H", 0.3333, 0.0, 0.2719], ["H", 0.1667, 0.1667, 0.2719], ["H", 0.3333, 0.5, 0.2719], ["H", 0.5, 0.8333, 0.2719], ["H", 0.5, 0.3333, 0.2719], ["H", 0.6667, 0.6667, 0.2719], ["H", 0.8333, 0.0, 0.2719], ["H", 0.6667, 0.1667, 0.2719], ["H", 0.8333, 0.5, 0.2719], ["H", 0.0, 0.8333, 0.2719], ["H", 0.0, 0.3333, 0.2719], ["O", 0.0346, 0.6222, 0.7814], ["O", 0.2063, 0.1599, 0.83], ["Ti", 0.5238, 0.7054, 0.8131], ["Zr", 0.7756, 0.2886, 0.7037], ["O", 0.492, 0.9863, 0.7892], ["Zr", 0.0388, 0.9781, 0.813], ["O", 0.1858, 0.3385, 0.9614], ["O", 0.9895, 0.1426, 0.907], ["O", 0.183, 0.7023, 0.8311], ["O", 0.1232, 0.4281, 0.7834], ["O", 0.1692, 0.2867, 0.7436], ["O", 0.9293, 0.3339, 0.7343], ["O", 0.941, 0.0183, 0.7238], ["O", 0.8188, 0.1831, 0.6717], ["Zr", 0.371, 0.0426, 0.7024], ["O", 0.0065, 0.5132, 0.9621], ["O", 0.6442, 0.8134, 0.6704], ["O", 0.2303, 0.959, 0.7997], ["O", 0.5934, 0.8379, 0.7323], ["O", 0.6811, 0.9848, 0.9049], ["Zr", 0.719, 0.0541, 0.8123], ["Ti", 0.8375, 0.1593, 0.9202], ["O", 0.3432, 0.8408, 0.9145], ["Zr", 0.3133, 0.4878, 0.7626], ["Zr", 0.5126, 0.8416, 0.9339], ["O", 0.6845, 0.5001, 0.9021], ["O", 0.3395, 0.3661, 0.8911], ["O", 0.0568, 0.695, 0.8946], ["Ti", 0.1385, 0.8019, 0.8608], ["O", 0.498, 0.3168, 0.8391], ["Zr", 0.6889, 0.6482, 0.9325], ["O", 0.3358, 0.1554, 0.9626], ["O", 0.4087, 0.4944, 0.8064], ["O", 0.6717, 0.3419, 0.9615], ["O", 0.6516, 0.339, 0.6723], ["Zr", 0.8568, 0.6204, 0.7612], ["Zr", 0.6947, 0.4968, 0.8401], ["O", 0.9312, 0.8318, 0.7772], ["O", 0.6621, 0.8192, 0.9625], ["O", 0.3402, 0.6672, 0.9614], ["Zr", 0.4945, 0.6805, 0.7003], ["O", 0.8692, 0.4819, 0.8454], ["Ti", 0.0026, 0.9888, 0.9214], ["Ti", 0.8175, 0.9111, 0.7548], ["O", 0.1704, 0.8252, 0.672], ["O", 0.787, 0.7388, 0.7311], ["Zr", 0.1561, 0.6515, 0.7004], ["O", 0.8246, 0.3105, 0.9068], ["Zr", 0.1558, 0.1738, 0.704], ["O", 0.6748, 0.8294, 0.7907], ["O", 0.9943, 0.8292, 0.8454], ["O", 0.515, 0.1803, 0.9085], ["Zr", 0.321, 0.463, 0.9278], ["Zr", 0.3019, 0.3569, 0.8462], ["Zr", 0.4262, 0.1019, 0.8285], ["O", 0.8429, 0.9951, 0.8415], ["Zr", 0.9622, 0.8351, 0.7016], ["O", 0.4115, 0.2516, 0.7191], ["Ti", 0.5511, 0.9728, 0.7492], ["O", 0.8327, 0.8272, 0.9057], ["O", 0.1825, 0.8368, 0.9616], ["O", 0.3744, 0.6959, 0.7853], ["O", 0.3087, 0.1473, 0.6691], ["O", 0.1673, 0.3165, 0.6717], ["O", 0.1484, 0.41, 0.8456], ["O", 0.498, 0.9952, 0.9622], ["O", 0.4775, 0.9987, 0.6698], ["O", 0.7235, 0.4453, 0.7281], ["Ti", 0.9772, 0.254, 0.7667], ["O", 0.3393, 0.8754, 0.7353], ["O", 0.1988, 0.5272, 0.9097], ["O", 0.9976, 0.994, 0.9626], ["O", 0.8797, 0.2672, 0.8035], ["O", 0.9575, 0.0764, 0.7839], ["O", 0.506, 0.5097, 0.9607], ["O", 0.4916, 0.5261, 0.7316], ["O", 0.1613, 0.9975, 0.9074], ["O", 0.9999, 0.4983, 0.6728], ["O", 0.1687, 0.9953, 0.7178], ["O", 0.6223, 0.1358, 0.8373], ["Zr", 0.0295, 0.4741, 0.8233], ["Zr", 0.2421, 0.7881, 0.7838], ["O", 0.828, 0.1564, 0.9616], ["O", 0.8442, 0.6837, 0.6701], ["O", 0.64, 0.6598, 0.8462], ["Zr", 0.7062, 0.8485, 0.8705], ["Ti", 0.5592, 0.4214, 0.7082], ["Ti", 0.676, 0.3373, 0.9197], ["O", 0.5277, 0.6801, 0.91], ["O", 0.2828, 0.5962, 0.726], ["O", 0.3152, 0.9734, 0.8617], ["O", 0.7208, 0.5267, 0.7955], ["Zr", 0.1431, 0.654, 0.9309], ["O", 0.0113, 0.0039, 0.6697], ["O", 0.8317, 0.6677, 0.9632], ["O", 0.5079, 0.5093, 0.6725], ["Zr", 0.3391, 0.0259, 0.9299], ["O", 0.3329, 0.6736, 0.6703], ["O", 0.0187, 0.6919, 0.7236], ["O", 0.5848, 0.1273, 0.7237], ["O", 0.7488, 0.0701, 0.7619], ["O", 0.5474, 0.8422, 0.8416]]}, "definitions": "The barrier for holes is the channel's valence edge less the insulator's, and that for electrons is the insulator's conduction edge less the channel's. By our own rule, the glass's valence edge passes over one filled level for every 20 anions, which in oxides usually puts it 0.2 to 0.7 eV under the highest, and with nitrogen can put it further. Its conduction edge passes over up to as many empty levels that are spread over fewer than ten atoms.", "run_times": ["r²SCAN and HSE06 on the channel's crystal (8 atoms): 8 s on 16 vCPUs (Intel Xeon).", "melt, quench and vibrations of the glass with PET-MAD, 6 runs (99 atoms): 1,515 to 1,631 s each on 4 vCPUs (AMD EPYC).", "r²SCAN relaxation of the glass in the DFT code, 6 runs (99 atoms): 95 to 451 s each on 16 vCPUs (AMD EPYC, Intel Xeon).", "levels of the glass in the DFT code, once with HSE06 and twice with dielectric-dependent PBE0, 6 runs (99 atoms): 178 to 382 s each on 16 vCPUs (AMD EPYC, Intel Xeon).", "melt and quench of the insulator on the channel with PET-MAD, 10 runs (270 atoms): 602 to 2,351 s each on 16 vCPUs (AMD EPYC, Intel Xeon).", "r²SCAN relaxation of the stack in the DFT code, 10 runs (366 atoms): 251 to 427 s each on 16 vCPUs (Intel Xeon)."]}